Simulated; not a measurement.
{"formula": "RhSeF", "space_group": "P3m1", "property": "lattice thermal conductivity", "of": {"temperature_K": 600}, "method": {"name": "the phonons' Boltzmann equation with three-phonon, four-phonon and isotope scattering, and wave-like tunnelling between branches, on forces from r²SCAN+rVV10", "program": "The DFT code, phono3py 4.13 and FourPhonon 1.3, with our own scripts for the force constants", "known_error": "In our test of r²SCAN+rVV10 near 300 K on 14 crystals of layers or chains, and none of molecules, it was typically a factor of 1.4 from the measured value, and mostly too high."}, "notes": ["The crystal is taken as perfectly ordered, and any mixing of its elements on one kind of site, as in a solid solution, would usually lower the conductivity, and greatly if their masses differ widely.", "The conductivity is a mean over directions, for the perfect lattice as it is at 0 K, whether or not that survives to this temperature.", "The force constants were fitted to the forces in 128 randomly displaced supercells, with Born charges found by perturbation theory with r²SCAN.", "Across weak bonds the value is the least sure: in three layered crystals, other random supercells moved it by 11 to 24%, and the ratio of the best direction to the worst by up to 37%.", "The strongest bonds set the cubic forces' share, which says little of a loosely held atom.", "The carriers' medians are weighted by the heat that each mode carries, and that of the free path needn't be the product of the other two. These medians follow whichever modes still carry the heat, so more scattering can raise them.", "The carriers' speed along a direction is only its part that way, and the figures that name no direction are of the mean.", "Branches are counted from the lowest at each wavevector.", "The phonons' mesh has 6,615 wavevectors, and a listed mode's share of the heat is that of all its equivalent wavevectors together. The modes nearest Γ also stand for the longer waves that the mesh misses, so their shares, and those of the lowest frequencies, depend on the mesh.", "Tunnelling between branches is in the conductivity, and is left out of the shares of the heat and of the medians.", "The grains' walls are taken to scatter every phonon. The values by axis within one grain include tunnelling.", "Wavevectors q are in the reciprocal axes of the conventional cell."], "caution": "The crystal's structure or ground state is in some doubt; see the notes after the results.", "structure": {"cell": {"a": 3.394, "c": 4.834}, "sites": [["Rh", "1a", 0, 0, 0], ["Se", "1b", "1/3", "2/3", 0.2677], ["F", "1c", "2/3", "1/3", 0.7602]], "relaxed_in": "r²SCAN+rVV10", "starting_structure": "a calculated one from the Open Quantum Materials Database"}, "values": {"conductivity_W_per_m_K": 8.6, "conductivity_by_axis_W_per_m_K": {"a": 12, "b": 12, "c": 1.4}, "isotopically_pure_conductivity_W_per_m_K": 8.6, "conductivity_in_100_nm_grains_W_per_m_K": 6.6, "conductivity_by_axis_within_one_100_nm_grain_W_per_m_K": {"a": 9.4, "b": 9.4, "c": 0.9}, "frequency_below_which_heat_is_carried_in_100_nm_grains_cm-1": {"50%": 87, "90%": 139}, "percent_of_heat_by_the_lowest_three_branches_in_100_nm_grains": 97, "lattice_thermal_diffusivity_mm2_per_s": 3.4, "isochoric_heat_capacity_MJ_per_m3_K": 2.51, "heat_carriers": {"median_free_path_nm": 18, "median_speed_km_per_s": 2.8, "median_lifetime_ps": 5.5, "percent_of_heat_capacity_that_carries_half_the_heat": 4.7}, "heat_carriers_along_the_best_direction": {"median_speed_km_per_s": 2.4, "median_lifetime_ps": 5.4, "percent_of_heat_capacity_that_carries_half_the_heat": 2.9}, "heat_carriers_along_the_worst_direction": {"median_speed_km_per_s": 1.2, "median_lifetime_ps": 16, "percent_of_heat_capacity_that_carries_half_the_heat": 0.29}, "frequency_below_which_heat_is_carried_cm-1": {"50%": 79, "90%": 134}, "percent_of_heat_by_frequency_cm-1": {"0 to 20": 7, "20 to 40": 12, "40 to 60": 14, "60 to 80": 17, "80 to 100": 18, "100 to 120": 14, "120 to 140": 10, "140 to 160": 4, "over 160": 3}, "percent_of_heat_by_branch": {"1": 24, "2": 39, "3": 35, "4": 0, "5": 1, "6": 1, "7 to 9": 1}, "modes_that_carry_the_most_heat": [{"branch": 3, "at": "q = (1/21, 0, 0)", "equivalent_wavevectors": 6, "frequency_cm-1": 27, "speed_km_per_s": 5.0, "lifetime_ps": 42, "percent_of_heat": 2.0}, {"branch": 2, "at": "q = (0, 1/21, 1/15)", "equivalent_wavevectors": 6, "frequency_cm-1": 15, "speed_km_per_s": 2.5, "lifetime_ps": 200, "percent_of_heat": 1.9}, {"branch": 2, "at": "q = (1/21, 0, 0)", "equivalent_wavevectors": 6, "frequency_cm-1": 16, "speed_km_per_s": 3.0, "lifetime_ps": 100, "percent_of_heat": 1.7}, {"branch": 3, "at": "q = (1/21, 0, 1/15)", "equivalent_wavevectors": 6, "frequency_cm-1": 27, "speed_km_per_s": 4.2, "lifetime_ps": 49, "percent_of_heat": 1.4}, {"branch": 3, "at": "q = (1/21, 1/21, 0)", "equivalent_wavevectors": 6, "frequency_cm-1": 45, "speed_km_per_s": 4.8, "lifetime_ps": 27, "percent_of_heat": 0.9}, {"branch": 3, "at": "q = (0, 0, 1/15)", "equivalent_wavevectors": 2, "frequency_cm-1": 13, "speed_km_per_s": 2.8, "lifetime_ps": 180, "percent_of_heat": 0.8}, {"branch": 3, "at": "q = (2/21, 1/21, 1/15)", "equivalent_wavevectors": 12, "frequency_cm-1": 69, "speed_km_per_s": 4.6, "lifetime_ps": 15, "percent_of_heat": 0.7}, {"branch": 3, "at": "q = (2/21, 1/21, 0)", "equivalent_wavevectors": 12, "frequency_cm-1": 69, "speed_km_per_s": 4.7, "lifetime_ps": 13, "percent_of_heat": 0.7}], "heat_capacity_weighted_anharmonic_linewidth_percent_of_frequency": 3.1, "that_linewidth_without_four_phonon_scattering_percent": 1.6, "cubic_forces_at_classical_thermal_displacements_percent_of_harmonic": 22, "four_phonon_percent_of_heat_carrying_phonons_scattering": 9, "tunnelling_percent_of_conductivity": 1}, "ground_state": {"method": "r²SCAN+rVV10", "program": "dft", "energy_above_hull_meV_per_atom": 0, "magnetic_order": "none"}, "notes_on_the_results": {"notes": ["The conductivity would be 14% higher without four-phonon scattering, and 10% lower in the relaxation-time approximation.", "Our own correction for the longest sound waves, which phono3py's mesh samples poorly, gives 4% of the conductivity.", "By the fitted force constants, the lowest optical mode at Γ is 213 cm⁻¹, moving the atoms mostly perpendicular to c, with 77% of its kinetic energy on F and 23% on Se; and the lowest mode of the waves that double the cell, at A, is 38 cm⁻¹, moving the atoms mostly perpendicular to c, with 54% of its kinetic energy on Rh and 40% on Se. Under 40 cm⁻¹ the fit can be off by tens of cm⁻¹, and can hide a weak instability. A mode can be low because its atoms are heavy, so these shares needn't show which atom is held most loosely.", "A separate calculation of its harmonic spectrum, by frozen waves, found no imaginary mode at its own wavevectors.", "The remaining notes are on the crystal's structure and ground state.", "In our tests on compounds of Rh, Ir, Pd, Pt or Au with oxygen or a halogen, so narrow a gap in r²SCAN+rVV10 was typically 45 to 65% narrower than HSE06's, which may itself be too wide."]}, "run_times": {"this_property": ["Drawing of randomly displaced supercells: 1 s on 4 vCPUs (AMD EPYC).", "r²SCAN+rVV10 single point, 40 runs: from 7 s (30 atoms, 18 k-points) to 17 s (30 atoms, 24 k-points) on 16 vCPUs (AMD EPYC), summing to 6.9 min.", "r²SCAN+rVV10 single point, 92 runs: from 11 s (18 atoms, 18 k-points) to 24 s (21 atoms, 25 k-points) on 4 vCPUs (AMD EPYC), summing to 27 min.", "r²SCAN DFPT permittivity and Born charges with their ground state (3 atoms, 384 k-points, further k-points of its own for the field's response): 13 s on 4 vCPUs (AMD EPYC).", "phono3py and FourPhonon, phonon Boltzmann transport with three-phonon scattering and randomly sampled four-phonon processes, after a fit of force constants to given forces (3 atoms, 6,615 three-phonon q-points): 10 min on 16 vCPUs (AMD EPYC).", "Together these used 6.4 vCPU-hours."]}}